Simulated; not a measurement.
{"formula": "Ti4OS8Cl6", "space_group": "C2/c", "property": "electric field gradients and quadrupole couplings", "method": {"name": "r²SCAN+rVV10", "program": "dft", "known_error": "In our tests on 74 crystals, 83 quadrupole couplings of various elements lay typically 10% from the measured ones, and within 25% four times in five, though small ones can be far off."}, "notes": ["The gradients are for atoms at rest. Vzz is the tensor's principal value of largest size. A coupling is the size of eQVzz/h, for the isotope's tabulated quadrupole moment Q (Stone, IAEA, INDC(NDS)-0833, 2021). A site's number counts its element's sites in the structure's order."], "caution": "The crystal's structure or ground state is in some doubt; see the notes after the results.", "values": {"sites": {"Ti1": {"Vzz_1e21_V_per_m2": -2.33, "asymmetry": 0.33, "isotope": "49Ti", "quadrupole_coupling_size_MHz": 13.9, "highest_NQR_line_MHz": 2.95}, "Ti2": {"Vzz_1e21_V_per_m2": -2.39, "asymmetry": 0.79, "isotope": "49Ti", "quadrupole_coupling_size_MHz": 14.3, "highest_NQR_line_MHz": 2.86}, "O": {"Vzz_1e21_V_per_m2": -3.15, "asymmetry": 0.01, "isotope": "17O", "quadrupole_coupling_size_MHz": 1.95, "highest_NQR_line_MHz": 0.585}, "S1": {"Vzz_1e21_V_per_m2": 19.5, "asymmetry": 0.04, "isotope": "33S", "quadrupole_coupling_size_MHz": 32.8, "highest_NQR_line_MHz": 16.4}, "S2": {"Vzz_1e21_V_per_m2": 19.2, "asymmetry": 0.06, "isotope": "33S", "quadrupole_coupling_size_MHz": 32.3, "highest_NQR_line_MHz": 16.1}, "S3": {"Vzz_1e21_V_per_m2": 19.1, "asymmetry": 0.04, "isotope": "33S", "quadrupole_coupling_size_MHz": 32.0, "highest_NQR_line_MHz": 16.0}, "S4": {"Vzz_1e21_V_per_m2": 19.6, "asymmetry": 0.07, "isotope": "33S", "quadrupole_coupling_size_MHz": 32.8, "highest_NQR_line_MHz": 16.4}, "Cl1": {"Vzz_1e21_V_per_m2": 3.71, "asymmetry": 0.12, "Vzz_axis": "towards a neighbouring Ti", "isotope": "35Cl", "quadrupole_coupling_size_MHz": 7.32, "highest_NQR_line_MHz": 3.67}, "Cl2": {"Vzz_1e21_V_per_m2": 3.12, "asymmetry": 0.64, "Vzz_axis": "towards a neighbouring Ti", "isotope": "35Cl", "quadrupole_coupling_size_MHz": 6.16, "highest_NQR_line_MHz": 3.28}, "Cl3": {"Vzz_1e21_V_per_m2": -9.15, "asymmetry": 0.48, "Vzz_axis": "at 88° to its shortest bond (to Ti)", "isotope": "35Cl", "quadrupole_coupling_size_MHz": 18.1, "highest_NQR_line_MHz": 9.38}}}, "structure": {"cell": {"a": 9.127, "b": 16.13, "c": 12.632, "beta": 107.56}, "sites": [["Ti", "8f", 0.0517, 0.189, 0.1432], ["Ti", "8f", 0.1802, 0.0324, 0.2881], ["O", "4e", 0, 0.1105, 0.25], ["S", "8f", 0.0122, 0.0678, 0.672], ["S", "8f", 0.1147, 0.2883, 0.2917], ["S", "8f", 0.1864, 0.3453, 0.7661], ["S", "8f", 0.2168, 0.0695, 0.1134], ["Cl", "8f", 0.0543, 0.263, 0.9949], ["Cl", "8f", 0.1066, 0.4624, 0.1319], ["Cl", "8f", 0.1868, 0.1092, 0.4646]], "relaxed_in": "r²SCAN+rVV10", "starting_structure": "a measured one from the Crystallography Open Database"}, "ground_state": {"method": "r²SCAN+rVV10", "program": "dft", "energy_above_hull_meV_per_atom": 0, "magnetic_order": "none"}, "notes_on_the_results": {"notes": ["By Löwdin's projections, Cl1's p orbital along the axis of Vzz holds 1.73 electrons, and the two across it 1.83 each on average; Cl2's p orbital along the axis of Vzz holds 1.73 electrons, and the two across it 1.82 each on average; Cl3's p orbital along the axis of Vzz holds 1.93 electrons, and the two across it 1.77 each on average. These counts move charge from anions to cations, so they compare only between sites with like neighbours, and to about 0.03 electron. In our tests an imbalance of under 0.2 electron followed the gradient poorly.", "The remaining notes are on the crystal's structure and ground state.", "In our tests on crystals of molecules, so narrow a gap in r²SCAN+rVV10 was typically 25 to 40% narrower than HSE06's."]}, "run_times": {"this_property": ["r²SCAN+rVV10 single point with electric field gradients (38 atoms, 45 k-points): 16 s on 16 vCPUs (AMD EPYC).", "r²SCAN+rVV10 single point (38 atoms, 45 k-points): 21 s on 16 vCPUs (AMD EPYC).", "Together these used 9.9 vCPU-minutes."]}}